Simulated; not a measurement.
{"material": "an amorphous solid of 67.5% SiO₂, 32.5% Na₂O by moles", "nominal_atomic_percent": {"Na": 21.67, "O": 55.83, "Si": 22.5}, "how_its_cells_were_made": "The learned potential PET-MAD-S 1.6 cooled 6 melts of about 102 atoms (starting temperature 3400 to 4200 K) at 75 to 93 K/ps, with its pressure corrected to DFT's, to 45% of their starting temperature, and then to 300 K in a few ps. VASP, in r²SCAN+rVV10 without spin, then relaxed each glass's atoms and volume at 0 K. Springs kept the hot anions from pairing. So fast a quench leaves more disorder than a real glass has, and the composition may really crystallise or unmix.", "cell": "Number 6 of 6. One cell's values scatter about the glass's.", "atoms_in_the_cell": {"Na": 22, "O": 57, "Si": 23}, "structure": {"method": "A learned potential's quench, last relaxed in r²SCAN+rVV10 by our DFT code.", "cubic_cell_side_angstrom": 11.541, "positions_angstrom": {"Na": [[7.01, 1.26, 7.0], [3.28, 7.73, 7.19], [5.48, 0.93, 2.16], [8.6, 6.41, 10.78], [10.57, 8.22, 8.87], [8.06, 7.42, 5.95], [9.56, 10.32, 10.57], [4.34, 10.02, 9.65], [3.26, 5.99, 2.07], [4.71, 0.06, 5.26], [10.64, 1.68, 1.65], [3.35, 1.3, 0.03], [9.24, 4.19, 7.47], [2.94, 4.21, 9.61], [1.12, 11.16, 10.95], [6.36, 3.53, 10.11], [0.86, 0.14, 4.95], [7.3, 3.82, 4.45], [2.12, 2.32, 3.35], [0.54, 2.36, 6.77], [2.06, 10.29, 8.06], [9.08, 10.52, 6.45]], "O": [[9.48, 3.26, 5.51], [6.46, 5.66, 10.94], [6.37, 1.54, 4.26], [1.89, 4.84, 5.84], [11.45, 8.68, 0.79], [4.04, 6.25, 5.46], [6.73, 10.48, 9.57], [4.9, 7.46, 0.77], [5.33, 0.09, 0.05], [11.31, 1.85, 4.01], [4.91, 7.21, 3.26], [0.07, 4.65, 7.64], [2.59, 8.49, 9.42], [11.29, 0.14, 6.87], [0.9, 7.11, 7.11], [8.75, 2.08, 3.14], [3.03, 0.3, 9.39], [3.94, 6.28, 10.23], [11.11, 6.22, 5.37], [7.68, 10.39, 0.42], [2.55, 10.04, 3.73], [4.36, 2.58, 9.92], [2.3, 9.76, 1.06], [8.52, 8.45, 9.82], [10.64, 11.18, 0.83], [6.91, 8.59, 2.21], [7.64, 1.14, 10.71], [0.47, 3.88, 10.11], [0.86, 8.66, 5.16], [3.28, 0.52, 2.19], [9.3, 9.28, 2.19], [8.09, 2.8, 8.73], [11.44, 10.36, 9.21], [2.64, 2.61, 7.9], [6.68, 10.7, 6.11], [1.56, 6.0, 9.41], [3.21, 4.42, 3.56], [1.58, 7.83, 2.66], [7.51, 11.14, 2.91], [0.94, 1.83, 0.1], [2.74, 1.48, 5.43], [10.04, 8.44, 6.52], [6.91, 8.63, 7.7], [0.06, 9.98, 3.08], [2.02, 7.17, 0.18], [4.66, 1.44, 7.4], [8.94, 0.68, 5.03], [9.96, 2.31, 10.69], [4.4, 9.68, 7.23], [6.69, 5.9, 4.89], [10.35, 6.0, 9.52], [5.82, 8.12, 10.0], [5.77, 8.3, 5.45], [4.62, 9.69, 2.26], [0.22, 1.5, 9.04], [9.4, 0.45, 8.83], [4.2, 3.69, 5.97]], "Si": [[11.34, 7.75, 6.01], [7.77, 0.91, 3.88], [0.06, 2.34, 10.44], [2.52, 7.11, 10.13], [3.71, 1.62, 8.83], [7.1, 8.88, 9.3], [3.37, 4.79, 5.08], [10.72, 9.89, 1.69], [0.12, 5.2, 9.25], [5.39, 6.81, 10.87], [5.44, 6.86, 4.79], [1.45, 8.35, 1.09], [6.74, 11.34, 10.98], [3.53, 2.31, 6.52], [9.82, 2.08, 4.51], [1.26, 9.07, 3.68], [0.65, 5.59, 6.46], [5.87, 9.45, 6.66], [3.21, 10.5, 2.27], [5.35, 8.25, 2.12], [7.83, 9.89, 1.94], [8.77, 1.73, 9.68], [11.01, 0.15, 8.43]]}}, "density": {"method": "The volume that VASP's r²SCAN+rVV10 gave after the learned potential's quench.", "known_error": "It was 4% from the measured density (root mean square) in 45 oxide glasses and dense films.", "g_per_cm3": 2.23}, "thermal_conductivity": {"method": "Calculated by the harmonic theory of Allen and Feldman, in r²SCAN+rVV10 without spin, by our plane-wave PAW DFT code. That relaxed the cell's atoms again at its volume, to 0.003 eV/Å, and found its force constants by perturbation theory, at 500 eV and Γ. They were interpolated to 4×4×4 wavevectors, with the long-ranged forces of the Born charges. A mode's diffusivity sums its couplings to the others by the heat flux, and we gave that sum's delta function a Gaussian's standard deviation of 1.1 meV, which is four spacings of the lower half of the modes. The modes have Bose–Einstein statistics, and the structure is frozen at every temperature. Anharmonicity, the long free paths of sound waves, any electrons' heat and a film's interfaces are left out.", "known_error": "It usually reads low, and it failed its check on films. For about 55 bulk oxide glasses at room temperature, it gave a median 0.8 of the measured value, and 0.65 to 1.1 for eight in ten. About a quarter of those were measured as diffusivities, which we multiplied by our own heat capacities. For 19 oxide and nitride films the median was 0.8 too, but that range was 0.5 to 1.6, and it predicted the changes between one laboratory's films no better than assuming none. In–Zn and In–Ga–Zn oxides read 0.45 to 0.75, and no oxide of Hf or Zr could be checked. Other temperatures are nearly unchecked, and the cold values can be much lower still, as Si₃N₄'s was at 100 K.", "at_300_k_w_per_m_k": 0.68, "along_x_y_and_z_at_300_k_w_per_m_k": [0.742, 0.637, 0.66], "by_temperature_w_per_m_k": {"100 K": 0.404, "150 K": 0.52, "200 K": 0.593, "250 K": 0.643, "300 K": 0.68, "400 K": 0.73, "500 K": 0.762, "600 K": 0.783}}, "dielectric_response": {"method": "Perturbation theory in r²SCAN+rVV10 by our DFT code, on a shifted 2×2×2 mesh, with the ions' part from the harmonic modes at Γ. One soft mode can dominate that part in a cell.", "known_error": "These weren't themselves checked against measurements. In 356 oxide cells both constants were a median 2% above those of a method in VASP, whose static constant erred by about 25% against measured oxides. That one was 1.6 to 1.8 times too high for five of nine films with much La or Zr, and only 0.4 to 0.6 of the four highest measured constants, those of Nb₂O₅, SrTa₂O₆, LaLuO₃ and a bismuth borate.", "electronic_dielectric_constant": 2.13, "static_dielectric_constant": 5.2, "mean_born_charges_e": {"Na": 1.04, "O": -1.55, "Si": 2.84}}, "run_times": ["r²SCAN+rVV10 relaxation, perturbation theory with a field and Allen–Feldman sums in our DFT code (102 atoms): 567 s on 16 vCPUs (AMD EPYC)."]}